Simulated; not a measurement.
{"formula": "Nb4SnB2P", "space_group": "P-6m2", "property": "relaxed structure and formation energy", "method": {"name": "r²SCAN", "program": "dft", "known_error": "On alloys and other crystals with few anions or none in our tests, it missed measured formation enthalpies by 0.05 eV per atom and volumes by 1.5% on average. Its competing phases and elements may have used any of our builds. Put on one zero, their energies agreed within 0.13 meV per atom in nine of ten, but about one magnetic run in fifty ended in another state."}, "notes": ["A learned potential took the relaxation's first steps, and DFT finished it. No distortion of lower symmetry was looked for, except any that an order of spins or orbitals brings, so the crystal may be unstable against one.", "The values with spin–orbit coupling rest on a further run, with no atom moved. All the others leave it out.", "The hull is built from a list of measured and predicted phases of these elements, in the same method. Most of those were relaxed by a learned potential and then loosely by DFT, which in a few left the potential's cell as it was.", "In our tests the cohesive energies of 22 transition metals missed by 0.4 eV per atom on average, and a compound carries its elements' errors in proportion.", "The states at the Fermi level are averaged over about 0.1 eV.", "A label such as Nb1 counts that element's sites, in the structure's order.", "Our list of phases has no other structure of this formula, so none was compared.", "r²SCAN puts grey tin, the reference for Sn, about 0.1 eV per atom too far below white tin, the metal (against the real difference in Mehl et al., arXiv:2010.07168). So a metal's formation energy can be about 0.1 eV too high for each Sn atom, as our fit to measured intermetallics also finds, with a wide scatter. That changes its energy above the hull only where elemental Sn is a competing phase."], "structure": {"cell": {"a": 3.326, "c": 12.785}, "sites": [["Nb", "2g", 0, 0, 0.368], ["Nb", "2h", "1/3", "2/3", 0.1767], ["Sn", "1a", 0, 0, 0], ["B", "2i", "2/3", "1/3", 0.2693], ["P", "1d", "1/3", "2/3", 0.5]], "relaxed_in": "r²SCAN", "before_relaxation": {"source": "a calculated one from the Open Quantum Materials Database", "space_group": "P-6m2", "cell": {"a": 3.324, "c": 12.893}, "sites": [["Nb", "2g", 0, 0, 0.3688], ["Nb", "2h", "1/3", "2/3", 0.1776], ["Sn", "1a", 0, 0, 0], ["B", "2i", "2/3", "1/3", 0.2704], ["P", "1d", "1/3", "2/3", 0.5]]}}, "values": {"formation_energy_eV_per_atom": -0.719, "energy_above_hull_meV_per_atom": 59, "cohesive_energy_eV_per_atom": 6.31, "band_gap_eV": 0.0, "states_at_fermi_level_per_eV_per_atom": 0.37, "unenhanced_sommerfeld_coefficient_mJ_per_K2_per_mol_of_atoms": 0.88, "density_g_per_cm3": 7.36, "volume_Å3_per_atom": 15.31, "magnetic_order": "none", "formation_energy_with_spin_orbit_eV_per_atom": -0.72, "band_gap_with_spin_orbit_eV": 0.0, "states_at_fermi_level_with_spin_orbit_per_eV_per_atom": 0.38, "dimensions_of_bonding": 3, "is_polar": false, "nearest_neighbours_Å": {"Nb–B": 2.26, "Nb–P": 2.56, "Nb–Sn": 2.96}, "neighbours": {"Nb1": "3 B at 2.30 Å, 3 P at 2.56 Å and 10 Nb (3 at 3.11, 6 at 3.33 and 1 at 3.38 Å) [NbB₃P₃ octahedron, angles 81 to 93°]", "Nb2": "3 B at 2.26 Å, 3 Sn at 2.96 Å and 9 Nb (3 at 3.11 and 6 at 3.33 Å)", "Sn": "6 Nb at 2.96 Å and 6 Sn at 3.33 Å [anticuboctahedron]", "B": "6 Nb (3 at 2.26 and 3 at 2.30 Å)", "P": "6 Nb at 2.56 Å"}, "lowest_mixture_of_other_formulas": [{"formula": "NbB", "space_group": "Cmcm", "share_of_atoms": 0.375, "formation_energy_eV_per_atom": -0.851, "structure_is_from": "the Materials Project"}, {"formula": "Nb5P3", "space_group": "Pnma", "share_of_atoms": 0.25, "formation_energy_eV_per_atom": -0.985, "structure_is_from": "the Materials Project"}, {"formula": "Nb5B2P", "space_group": "I4/mcm", "share_of_atoms": 0.25, "formation_energy_eV_per_atom": -0.852, "structure_is_from": "OQMD"}, {"formula": "Sn", "share_of_atoms": 0.125}], "energy_above_that_mixture_meV_per_atom": 59}, "notes_on_the_results": {"notes": ["Through its 3 P, Nb1 shares a face with 1 Nb, and corners with 12 Nb (Nb–P–Nb 81 to 136°). That count leaves out Sn and B.", "The formation energy is relative to bcc Nb, grey Sn, α-rhombohedral B and black P (measured enthalpies usually start from red P or else from white P, which lies higher).", "No lower state came from starting with parallel spins."]}, "run_times": {"relaxation_and_ground_state": ["The learned potential PET-MAD, first guess at the structure, which DFT may not use (8 atoms): 24 s on 4 vCPUs (AMD EPYC).", "r²SCAN single point, 5 runs (8 atoms): from 7 s (98 k-points, spin-polarised) to 20 s (363 k-points, spin-polarised, light settings) on 4 vCPUs (AMD EPYC), summing to 68 s.", "r²SCAN relaxation (8 atoms, 363 k-points, 5 steps): 13 s on 4 vCPUs (AMD EPYC).", "r²SCAN relaxation (8 atoms, 900 k-points, 5 steps): 12 s on 16 vCPUs (AMD EPYC).", "r²SCAN single point with band energies (8 atoms, 432 k-points, bands at 184 k-points): 14 s on 4 vCPUs (AMD EPYC).", "r²SCAN single point with density of states (8 atoms, 243 k-points, 1,944-point k-mesh for the density of states): 21 s on 4 vCPUs (AMD EPYC).", "r²SCAN+SOC single point with density of states (8 atoms, 243 k-points, 1,944-point k-mesh for the density of states): 18 s on 16 vCPUs (AMD EPYC).", "Together these used 17 vCPU-minutes."]}}